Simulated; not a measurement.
{"material": "amorphous Ge₇Se₆₂Te₃₁", "nominal_atomic_percent": {"Ge": 7.0, "Se": 62.0, "Te": 31.0}, "how_its_cells_were_made": "A learned potential (a NEP) cooled 6 melts of about 100 atoms (starting temperature 1200 K) at 0.7 K/ps, under 0.3 GPa, and another, PET-MAD, annealed them. VASP, in r²SCAN+rVV10 without spin, then relaxed each glass's atoms and volume at 0 K. The melts were cooled under a load, which was chosen to bring six trial glasses near their measured densities. So fast a quench leaves more disorder than a real glass has, and the composition may really crystallise or unmix.", "cell": "Number 5 of 6. One cell's values scatter about the glass's.", "atoms_in_the_cell": {"Ge": 7, "Se": 62, "Te": 31}, "structure": {"method": "A learned potential's quench, last relaxed in r²SCAN+rVV10 by our DFT code.", "cubic_cell_side_angstrom": 14.784, "positions_angstrom": {"Ge": [[1.17, 0.69, 11.26], [8.88, 1.11, 5.72], [10.77, 7.61, 1.69], [2.08, 6.3, 11.82], [6.63, 9.79, 11.95], [1.43, 1.82, 4.25], [6.56, 8.68, 8.5]], "Se": [[7.58, 6.66, 9.31], [1.48, 3.23, 2.32], [9.45, 5.73, 2.37], [6.91, 1.58, 14.14], [5.23, 9.96, 10.01], [11.8, 4.72, 13.21], [11.69, 1.26, 9.39], [5.67, 4.42, 12.86], [0.39, 13.4, 10.41], [3.11, 2.55, 5.8], [1.06, 4.41, 12.9], [5.25, 7.66, 6.79], [10.76, 1.84, 11.5], [0.72, 2.46, 9.73], [1.2, 7.99, 0.07], [11.66, 12.2, 14.6], [12.31, 11.4, 6.39], [4.61, 13.04, 1.2], [13.09, 11.99, 1.72], [0.14, 0.75, 13.41], [14.72, 5.27, 5.12], [4.83, 5.39, 2.08], [12.67, 5.28, 3.92], [8.84, 2.6, 0.24], [9.25, 13.74, 6.72], [1.86, 14.44, 3.52], [8.49, 0.88, 3.39], [3.13, 11.52, 5.83], [10.65, 2.64, 5.3], [4.21, 1.26, 9.44], [7.53, 10.01, 2.93], [4.88, 2.61, 4.19], [14.67, 9.0, 4.18], [12.38, 7.09, 13.39], [4.93, 13.0, 12.41], [5.91, 11.22, 13.65], [14.34, 2.18, 5.7], [3.13, 7.49, 13.63], [11.37, 8.82, 3.64], [5.27, 1.87, 0.93], [6.53, 3.72, 5.39], [11.99, 11.41, 10.72], [8.96, 10.27, 11.64], [4.61, 7.71, 1.71], [6.39, 7.59, 12.82], [0.43, 7.7, 10.78], [7.13, 2.09, 7.03], [2.74, 12.37, 13.29], [12.97, 7.28, 0.83], [5.29, 14.06, 3.14], [4.75, 10.76, 4.27], [9.49, 13.6, 10.03], [11.37, 6.8, 5.08], [12.55, 3.24, 8.48], [3.53, 0.9, 11.69], [14.26, 3.75, 11.28], [11.64, 8.68, 8.21], [1.99, 8.45, 5.13], [9.83, 9.01, 14.77], [7.59, 10.55, 7.4], [11.63, 2.61, 1.76], [7.63, 13.49, 3.3]], "Te": [[0.17, 10.29, 13.82], [1.46, 9.93, 11.45], [13.3, 3.66, 0.17], [1.75, 5.46, 8.07], [7.26, 7.02, 5.37], [4.51, 13.62, 8.64], [3.74, 5.5, 9.95], [6.88, 8.22, 0.55], [3.54, 10.78, 2.08], [1.87, 5.52, 3.48], [9.33, 11.14, 1.39], [11.14, 0.28, 0.49], [13.31, 12.92, 12.37], [8.12, 5.15, 0.23], [14.38, 11.46, 4.89], [3.4, 14.09, 5.92], [1.49, 8.18, 7.65], [8.76, 9.56, 5.32], [8.49, 2.71, 10.89], [13.66, 14.59, 6.34], [2.1, 14.39, 14.72], [13.53, 10.16, 9.04], [1.15, 13.88, 7.78], [13.25, 14.58, 2.2], [9.27, 6.98, 11.18], [10.36, 12.46, 4.79], [10.55, 4.29, 7.24], [11.58, 6.61, 9.7], [7.43, 0.27, 9.78], [4.08, 4.11, 14.66], [9.06, 12.71, 12.38]]}}, "density": {"method": "The volume that VASP's r²SCAN+rVV10 gave after the learned potential's quench.", "known_error": "It was about 4% under the measured density in 32 chalcogenide glasses and films.", "g_per_cm3": 4.81}, "thermal_conductivity": {"method": "Calculated by the harmonic theory of Allen and Feldman, in r²SCAN+rVV10 without spin, by our plane-wave PAW DFT code. That relaxed the cell's atoms again at its volume, to 0.003 eV/Å, and found its force constants by perturbation theory, at 300 eV and Γ. They were interpolated to 4×4×4 wavevectors. The long-ranged forces of the Born charges are left out in this cell, where the filled and empty levels at that k-point, which may be a defect's, lie within 0.5 eV, and the levels there are smeared by 0.05 eV. A mode's diffusivity sums its couplings to the others by the heat flux, and we gave that sum's delta function a Gaussian's standard deviation of 0.32 meV, which is four spacings of the lower half of the modes. The modes have Bose–Einstein statistics, and the structure is frozen at every temperature. Anharmonicity, the long free paths of sound waves, any electrons' heat and a film's interfaces are left out.", "known_error": "It usually reads low, and it failed its check on changes. For about 35 chalcogenide glasses and films at room temperature, it gave a median of about 0.75 of the measured value, and 0.6 to 1.15 for eight in ten. Most bulk selenides read about 0.7, as did Ge₂Sb₂Te₅, the best-measured film, while one laboratory's films and two Te-rich glasses mostly read high. It followed the changes among bulk Ge–Ga–Se glasses, but among like tellurides it did worse than assuming none. Other temperatures are unchecked, and many such glasses soften or crystallise below 600 K.", "at_300_k_w_per_m_k": 0.131, "along_x_y_and_z_at_300_k_w_per_m_k": [0.133, 0.128, 0.13], "by_temperature_w_per_m_k": {"100 K": 0.122, "150 K": 0.127, "200 K": 0.129, "250 K": 0.13, "300 K": 0.131, "400 K": 0.131, "500 K": 0.131, "600 K": 0.131}}, "run_times": ["r²SCAN+rVV10 relaxation, perturbation theory and Allen–Feldman sums in our DFT code (100 atoms): 2,763 s on 16 vCPUs (AMD EPYC)."]}